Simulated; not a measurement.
{"formula": "CaScSn2", "space_group": "Amm2", "property": "relaxed structure and formation energy", "method": {"name": "r²SCAN", "program": "dft", "known_error": "On alloys and other crystals with few anions or none in our tests, it missed measured formation enthalpies by 0.05 eV per atom and volumes by 1.5% on average. Its competing phases and elements may have used any of our builds. Put on one zero, their energies agreed within 0.13 meV per atom in nine of ten, but about one magnetic run in fifty ended in another state."}, "notes": ["A learned potential took the relaxation's first steps, and DFT finished it. No distortion of lower symmetry was looked for, except any that an order of spins or orbitals brings, so the crystal may be unstable against one.", "The values with spin–orbit coupling rest on a further run, with no atom moved. All the others leave it out.", "The hull is built from a list of measured and predicted phases of these elements, in the same method. Most of those were relaxed by a learned potential and then loosely by DFT, which in a few left the potential's cell as it was.", "In our tests the cohesive energies of 22 transition metals missed by 0.4 eV per atom on average, and a compound carries its elements' errors in proportion.", "The states at the Fermi level are averaged over about 0.1 eV.", "A label such as Sn1 counts that element's sites, in the structure's order.", "Our list of phases has no other structure of this formula, so none was compared.", "r²SCAN puts grey tin, the reference for Sn, about 0.1 eV per atom too far below white tin, the metal (against the real difference in Mehl et al., arXiv:2010.07168). So a metal's formation energy can be about 0.1 eV too high for each Sn atom, as our fit to measured intermetallics also finds, with a wide scatter. That changes its energy above the hull only where elemental Sn is a competing phase."], "values": {"formation_energy_eV_per_atom": -0.614, "energy_above_hull_meV_per_atom": 108, "cohesive_energy_eV_per_atom": 3.77, "band_gap_eV": 0.0, "states_at_fermi_level_per_eV_per_atom": 0.68, "unenhanced_sommerfeld_coefficient_mJ_per_K2_per_mol_of_atoms": 1.61, "density_g_per_cm3": 5.02, "volume_Å3_per_atom": 26.65, "magnetic_order": "none", "formation_energy_with_spin_orbit_eV_per_atom": -0.616, "band_gap_with_spin_orbit_eV": 0.0, "states_at_fermi_level_with_spin_orbit_per_eV_per_atom": 0.68, "dimensions_of_bonding": 3, "is_polar": true, "nearest_neighbours_Å": {"Sn–Sn": 2.94, "Ca–Sn": 3.04, "Sc–Sn": 3.11}, "neighbours": {"Ca": "7 Sn (1 at 3.04, 4 at 3.13 and 2 at 3.42 Å) and 2 Sc at 3.63 Å", "Sc": "7 Sn (4 at 3.11, 1 at 3.16 and 2 at 3.33 Å) and 2 Ca at 3.63 Å", "Sn1": "2 Sn at 2.94 Å, 3 Ca (1 at 3.04 and 2 at 3.42 Å) and 4 Sc at 3.11 Å", "Sn2": "2 Sn at 2.94 Å, 4 Ca at 3.13 Å and 3 Sc (1 at 3.16 and 2 at 3.33 Å)"}, "lowest_mixture_of_other_formulas": [{"formula": "CaSn", "space_group": "Cmcm", "share_of_atoms": 0.5, "formation_energy_eV_per_atom": -0.75, "structure_is_from": "the Materials Project"}, {"formula": "ScSn", "space_group": "I4_1/amd", "share_of_atoms": 0.5, "formation_energy_eV_per_atom": -0.695, "structure_is_by_analogy": true}], "energy_above_that_mixture_meV_per_atom": 108}, "structure": {"cell": {"a": 4.213, "b": 4.514, "c": 11.213}, "sites": [["Ca", "2a", 0, 0, 0], ["Sc", "2b", 0.5, 0, 0.2638], ["Sn", "2a", 0, 0, 0.7286], ["Sn", "2b", 0.5, 0, 0.5457]], "relaxed_in": "r²SCAN", "before_relaxation": {"source": "a guess, made by putting other elements into a known structure and scaling its cell", "space_group": "Amm2", "cell": {"a": 4.158, "b": 4.564, "c": 11.177}, "sites": [["Ca", "2a", 0, 0, 0], ["Sc", "2b", 0.5, 0, 0.2708], ["Sn", "2a", 0, 0, 0.7207], ["Sn", "2b", 0.5, 0, 0.5481]]}}, "notes_on_the_results": {"notes": ["The formation energy is relative to fcc Ca, hcp Sc (ferromagnetic in r²SCAN, unlike the real metal; the moments lower that metal by about 40 meV per Sc atom) and grey Sn.", "No lower state came from starting with parallel or opposed spins."]}, "run_times": {"relaxation_and_ground_state": ["The learned potential PET-MAD, first guess at the structure, which DFT may not use (4 atoms): 9 s on 4 vCPUs (AMD EPYC).", "r²SCAN single point, 8 runs: from 7 s (4 atoms, 336 k-points, light settings) to 24 s (8 atoms, 168 k-points, spin-polarised, light settings) on 4 vCPUs (AMD EPYC), summing to 1.8 min.", "r²SCAN single point (8 atoms, 192 k-points, spin-polarised, light settings): 9 s on 16 vCPUs (AMD EPYC).", "r²SCAN relaxation (4 atoms, 420 k-points, 6 steps): 16 s on 4 vCPUs (AMD EPYC).", "r²SCAN relaxation (4 atoms, 1,944 k-points, 4 steps): 30 s on 16 vCPUs (AMD EPYC).", "r²SCAN single point with band energies (4 atoms, 400 k-points, bands at 351 k-points): 17 s on 4 vCPUs (AMD EPYC).", "r²SCAN single point with density of states (4 atoms, 1,500 k-points): 30 s on 4 vCPUs (AMD EPYC).", "r²SCAN+SOC single point with density of states (4 atoms, 1,500 k-points): 39 s on 16 vCPUs (AMD EPYC).", "Together these used 33 vCPU-minutes."]}}